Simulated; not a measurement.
{"formula": "CaCl2·6H2O", "space_group": "P321", "property": "effective masses", "method": {"name": "r²SCAN+rVV10 without spin–orbit coupling or phonons, as the bare bands' conductivity masses, averaged over each edge's carriers at 300 K", "program": "The DFT code and BoltzTraP2 26.3.1", "known_error": "In our tests against HSE06 with spin–orbit coupling, r²SCAN's mean masses were 8% off for the electrons of 12 semiconductors and 13% off for the holes of nine, which were mostly too light."}, "notes": ["A carrier's mass is the harmonic mean over directions.", "The distance to the next band is the least at one k-point, among the states within 0.1 eV of the edge.", "The remaining notes are on the crystal's structure and ground state.", "The gap in r²SCAN+rVV10 is typically 20 to 30% too narrow, by our tests."], "structure": {"cell": {"a": 7.796, "c": 3.835}, "sites": [["Ca", "1a", 0, 0, 0], ["O", "3e", 0.3126, 0, 0], ["O", "3f", 0.7867, 0, 0.5], ["H", "6g", 0.0997, 0.4374, 0.8975], ["H", "6g", 0.1137, 0.7674, 0.4731], ["Cl", "2d", "1/3", "2/3", 0.5659]], "relaxed_in": "r²SCAN+rVV10", "starting_structure": "a measured one from the Crystallography Open Database"}, "values": {"electron_mass_mₑ": 0.47, "electron_density_of_states_mass_mₑ": 0.46, "effective_density_of_conduction_states_at_300_K_per_cm3": 7.9e+18, "conduction_bottom_at": "Γ", "distance_to_the_next_conduction_band_eV": 1.97, "hole_mass_mₑ": 2.4, "hole_masses_by_direction_mₑ": {"in the ab plane": 26, "along c": 0.86}, "hole_density_of_states_mass_mₑ": 5.2, "effective_density_of_valence_states_at_300_K_per_cm3": 2.9e+20, "valence_top_at": "Γ", "distance_to_the_next_valence_band_eV": 0.0}, "ground_state": {"method": "r²SCAN+rVV10", "program": "dft", "energy_above_hull_meV_per_atom": 0, "magnetic_order": "none"}, "run_times": {"this_property": ["r²SCAN+rVV10 single point with band energies, 5 runs (21 atoms, 45 k-points): from 9 s (bands at 41 k-points) to 22 s (bands at 320 k-points) on 16 vCPUs (AMD EPYC), summing to 70 s.", "BoltzTraP2, band interpolation and Boltzmann transport (21 atoms, 4 bands, 304 irreducible k-points): 4 s on 4 vCPUs (AMD EPYC).", "Together these used 19 vCPU-minutes."]}}